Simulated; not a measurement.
{"formula": "Cs3InAs2", "space_group": "Ibam", "property": "spin–orbit splittings at the band edges", "method": {"name": "r²SCAN with spin–orbit coupling", "program": "dft", "known_error": "In our tests on 11 semiconductors with no atom heavier than tellurium, r²SCAN's split-off energies were typically 5% under the measured ones (in Carrier and Wei, arXiv:cond-mat/0403409), while its gaps are usually too narrow, and its spin splittings have had only one test against measurement (Sakano et al., arXiv:1205.3005)."}, "notes": ["The bands, and so the gap, were made self-consistent with spin–orbit coupling, with no atom moved.", "The crystal has an inversion, which with time reversal keeps every level twofold, so no band's spins are split.", "Coordinates of k are in the reciprocal axes of the conventional cell."], "caution": "The crystal's structure or ground state is in some doubt; see the notes after the results.", "structure": {"cell": {"a": 8.377, "b": 15.709, "c": 7.182}, "sites": [["Cs", "4a", 0, 0, 0.25], ["Cs", "8j", 0.2216, 0.3238, 0], ["In", "4b", 0.5, 0, 0.25], ["As", "8j", 0.1746, 0.5929, 0]], "relaxed_in": "r²SCAN+rVV10", "starting_structure": "a calculated one, made by putting other elements into a structure from the Materials Project or the Crystallography Open Database and relaxing it with the learned potential PET-OMat"}, "values": {"r²SCAN_gap_without_the_coupling_eV": 0.9, "r²SCAN_gap_with_the_coupling_eV": 0.89, "valence_top_at": "near k = (0.02, 0.4, 0)", "conduction_bottom_at": "Γ", "valence_spin_splitting_meV": 0, "valence_spin_splitting_coefficient_α_eV_Å": 0, "conduction_spin_splitting_meV": 0, "conduction_spin_splitting_coefficient_α_eV_Å": 0}, "ground_state": {"method": "r²SCAN+rVV10", "program": "dft", "energy_above_hull_meV_per_atom": 3, "magnetic_order": "none"}, "notes_on_the_results": {"notes": ["Without the coupling, neither edge is a threefold level that lies clear of the other bands, so no split-off energy is given.", "The remaining notes are on the crystal's structure and ground state.", "At its size, the gap in r²SCAN+rVV10 is typically 20 to 40% too narrow, by our tests, and can be under half the real one."]}, "run_times": {"this_property": ["r²SCAN single point, 2 runs (12 atoms): 13 s (24 k-points) and 23 s (96 k-points) on 4 vCPUs (Intel Xeon).", "r²SCAN single point with band energies (12 atoms, 48 k-points, bands at 62 k-points): 8 s on 16 vCPUs (AMD EPYC).", "r²SCAN single point with band energies (12 atoms, 48 k-points, bands at 11 k-points): 26 s on 4 vCPUs (Intel Xeon).", "r²SCAN+SOC single point with band energies (12 atoms, 32 k-points, with a search for the band edges over many further k-points): 45 s on 16 vCPUs (Intel Xeon).", "Together these used 18 vCPU-minutes."]}}